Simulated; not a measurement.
{"formula": "MgV5O10", "space_group": "P1", "property": "magnetic ground state among collinear orders", "method": {"name": "r²SCAN+U (U = 1 eV on V)", "program": "dft", "known_error": "On oxides and halides with a U in our tests, it told rightly whether a magnet has a net moment or is an antiferromagnet in 158 of 184, missed measured ordered moments by 0.3 μB on average, and gave an order to 10 of 11 that really have none. Its competing phases and elements may have used one too. Put on one zero, their energies agreed within 0.13 meV per atom in nine of ten, but about one magnetic run in fifty ended in another state."}, "notes": ["The moments are spins alone, and a site's is that within a sphere whose radius is about 0.4 of its atom's shortest bond.", "A label such as V1 counts that element's sites, in the structure's order.", "In our tests on oxides, the gap in r²SCAN with a U missed measured ones by 0.5 eV on average, and was about as often too wide as too narrow."], "caution": "Some of these results are doubtful; see the notes after them.", "values": {"magnetic_order": "ferromagnetic", "kind_of_order_is_decided_in_this_method": true, "net_moment_μB_per_formula_unit": 7.0, "magnetisation_T": 0.47, "site_moments_μB": {"V1": 1.38, "V2": 0.87, "V3": 1.46, "V4": 0.86, "V5": 0.88, "O3": -0.11, "O5": -0.04, "O6": -0.08, "O10": -0.09}, "list_of_orders": [{"order": "parallel spins", "energy_meV_per_magnetic_atom": 0}, {"order": "spins opposed in none of the V1–V3 pairs at 2.92 Å, none of the V2–V3 pairs at 2.93 Å, all of the V2–V5 pairs at 2.93 Å, none of the V4–V5 pairs at 2.98 Å, none of the V1–V2 pairs at 3.66 Å, none of the V1–V5 pairs at 3.69 Å and all of the V2–V4 pairs at 3.75 Å", "energy_meV_per_magnetic_atom": 8.3}, {"order": "spins opposed in none of the V1–V3 pairs at 2.92 Å, all of the V2–V3 pairs at 2.93 Å, none of the V2–V5 pairs at 2.93 Å, none of the V4–V5 pairs at 2.98 Å, none of the V1–V2 pairs at 3.66 Å, none of the V1–V5 pairs at 3.69 Å and none of the V2–V4 pairs at 3.75 Å", "energy_meV_per_magnetic_atom": 8.4}, {"order": "spins opposed in none of the V1–V3 pairs at 2.92 Å, all of the V2–V3 pairs at 2.93 Å, none of the V2–V5 pairs at 2.93 Å, all of the V4–V5 pairs at 2.98 Å, all of the V1–V2 pairs at 3.66 Å, all of the V1–V5 pairs at 3.69 Å and all of the V2–V4 pairs at 3.75 Å", "energy_meV_per_magnetic_atom": 38}]}, "structure": {"cell": {"a": 5.267, "b": 5.523, "c": 7.22, "alpha": 78.64, "beta": 69.79, "gamma": 62.59}, "sites": [["Mg", "1a", 0, 0, 0], ["V", "1a", 0.1408, 0.5162, 0.8215], ["V", "1a", 0.4001, 0.0612, 0.2261], ["V", "1a", 0.5473, 0.557, 0.0556], ["V", "1a", 0.7141, 0.5426, 0.6037], ["V", "1a", 0.832, 0.0342, 0.4527], ["O", "1a", 0.0336, 0.2451, 0.4356], ["O", "1a", 0.2005, 0.8476, 0.2256], ["O", "1a", 0.3011, 0.2998, 0.0416], ["O", "1a", 0.3668, 0.7194, 0.8391], ["O", "1a", 0.5135, 0.3274, 0.625], ["O", "1a", 0.6008, 0.816, 0.4351], ["O", "1a", 0.6705, 0.2284, 0.2254], ["O", "1a", 0.7626, 0.771, 0.0335], ["O", "1a", 0.9016, 0.3361, 0.8277], ["O", "1a", 0.9427, 0.7607, 0.6206]], "relaxed_in": "r²SCAN+U (U = 1 eV on V)", "starting_structure": "a calculated one from the Materials Project"}, "ground_state": {"method": "r²SCAN+U", "program": "dft", "energy_above_hull_meV_per_atom": 68}, "notes_on_the_results": {"notes": ["By their coarse meshes of k-points, the list's energies can be several meV off.", "The pairs that O bridges at over 140° are V–O–V at 3.66 to 4.19 Å (150 to 173°).", "This is the lowest state found from 44 collinear starts. The list's distances and energies, per V, are from rougher runs with fewer k-points, on the structure relaxed from parallel spins. With the two compared states relaxed and with the full k-points, the best other state lies 3.4 meV per V higher. The list leaves out further states, from +11.1 up.", "The electrons with a U may settle in several states, and this is the lowest that a search found in this cell."]}}